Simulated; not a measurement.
{"property": "adsorption energy", "adsorbate": "O2", "adsorbate_name": "oxygen", "adsorbate_formula": "O2", "surface": "bare TiC(100)", "series": ["Adsorption of oxidants on bare TiC(100), changing the oxidant", "Adsorption of O2 on the bare (100) faces of cubic nitrides and carbides, changing the compound"], "definition": "The energy of the slab with one adsorbate, less those of the relaxed clean slab and the free adsorbate, so that a negative one means binding. It has no zero-point, thermal or spin–orbit term.", "method": "Plane-wave PAW DFT, with a dipole correction and Gaussian smearing of 0.2 eV, extrapolated to none. r²SCAN+rVV10 relaxed the slabs at a cutoff of 570 eV with a shifted 2×2 mesh, and their energies are single points with a Γ-centred 3×3 mesh. rev-vdW-DF2, vdW-DF2 and RPBE each relaxed the lowest structure and its references again, with no search of its own (so a looser form may be lower in it) and with the slab scaled to its own lattice, at 510 eV (570 for vdW-DF2). The free adsorbate is in a box, at Γ with 0.01 eV of smearing. The DFT code's cutoffs are the middle of a smooth edge, and its single points have its search for lower electronic states. The slab's runs have no spin, and that with the adsorbate was tested for a magnetic state.", "slab": "The slab was cut from the bulk crystal, with 4 atomic layers. The lowest 2 are held at the bulk's places. Its cell has 52 Ti and 52 C, and one adsorbate on one side, which is 0.82 per nm².", "search": "The learned potential PET-MAD with D3 and another learned potential proposed poses from 208 starts and 24 further moves. DFT took a few steps in 12 trials, and went on to relax 3. The search was for the whole molecule, and didn't look for its reactions, whose products may lie much lower. Starts were put in contact, so a barrier may lie between the gas and a structure here.", "known_errors": "Against 5 measured energies of small molecules on RuO₂, IrO₂ and TiN, r²SCAN+rVV10 failed our check. It missed them by 0.47 eV on average (41% of their mean), mostly binding too strongly. The other methods' errors in the energies were 31% in rev-vdW-DF2, 17% in vdW-DF2 and 36% in RPBE. Against the RPA on its own structures, on Cu, Ru, Mo and TiN, r²SCAN+rVV10 bound molecules more strongly by 0.42 eV on average (44%, in 38 cases), and atoms and radicals by 0.45 eV (12%, in 17). rev-vdW-DF2 did so by 21% and 13%. In 70 random cases, two searches that were at least as thorough as this one differed by over 0.05 eV in five (by up to 1.2 eV, or about 50%), and in a sixth only one of them found a minimum with the molecule whole. So a lower structure is missed in a few per cent or more. In 25 cases, 1.3 to 2 times the area moved the energy by 0.02 eV on average (1%), and 0.19 at most. On ten metallic faces two more held layers moved CO's and O's energies by 0.06 eV on average (2%), and by 0.13 at most.", "adsorption_energy_eV": {"r²SCAN+rVV10": -0.7, "rev-vdW-DF2": -0.9, "vdW-DF2": -1.21, "RPBE": -0.21}, "agreement": "The 4 functionals agree on the sign. They span 1.00 eV, or 143% of r²SCAN+rVV10's value.", "lower_product_from_another_start": {"about": "So in r²SCAN+rVV10 the whole adsorbate is at best metastable. The barrier to this wasn't calculated and may be high, and other products may lie lower.", "binding": "It is split into 2 × O (bonded to the surface's C and Ti). Within the adsorbate 1 O–O bond opened.", "energy_from_the_same_zero_eV": {"r²SCAN+rVV10": -5.13, "rev-vdW-DF2": -5.1, "vdW-DF2": -4.99, "RPBE": -4.31}}, "in_r²SCAN+rVV10": {"geometry": {"about": "A bond here is a distance within 0.4 Å of the sum of two covalent radii, or 0.3 Å with H.", "binding": "2 of its O are each bonded to 1 Ti of the surface.", "bonds_to_the_surface": {"adsorbate O to surface Ti (which had 5 C among its neighbours)": {"ang": [1.93, 1.93], "bond_index_ICOBI": [0.76, 0.76]}}, "height_of_its_lowest_O_over_the_outermost_C_and_Ti_ang": 1.91, "its_most_changed_bonds_free_and_adsorbed_ang": {"O–O": [[1.205, 1.383]]}, "largest_move_in_the_slab_but_for_H_ang": {"Ti": 0.22}, "shortest_distance_to_its_periodic_images_ang": 9.9}, "parts_of_the_energy_eV": {"straining_the_slab": 1.11, "straining_the_adsorbate": 0.83, "joining_the_two_in_those_shapes": -2.64}, "rVV10's_term_within_the_whole_eV": -0.15, "bader_charges_e": {"net_on_the_adsorbate's_atoms": -1.0, "at_its_closest_bonds_before_and_after": {"adsorbate O": [0.0, -0.5], "surface Ti (which had 5 C among its neighbours)": [1.78, 1.88]}}, "dipole_of_the_free_adsorbate_debye": 0.0, "work_function_clean_and_covered_eV": [4.51, 5.21], "d_band_centre_of_the_clean_site_from_the_fermi_level_eV": {"Ti": 1.78}, "moments_muB": {"free_adsorbate": 2.0, "clean_slab": 0.0, "slab_with_the_adsorbate": 0.0, "of_which_on_the_adsorbate_by_hirshfeld": 0.0}, "vibrations": {"about": "Harmonic and unscaled. The slab is fixed but for atoms bonded to the adsorbate (unless 6.5 or more times as heavy as their partner), so some modes are partly the slab's. The zero-point change is with all of it fixed. The adsorbed list has only modes with over 12% of their kinetic energy on the adsorbate. Modes against the surface are rough, and those under 100 cm⁻¹ aren't listed.", "free_per_cm": [1627], "adsorbed_per_cm": [919, 476, 449, 308, 285, 247, 215, 198, 169, 164], "change_of_zero_point_energy_on_adsorption_eV": 0.05}, "other_relaxed_structures": [{"binding": "1 of its O is bonded to 1 Ti of the surface.", "closest_bonds": ["adsorbate O to surface Ti (which had 5 C among its neighbours), 2.24 Å"], "moment_muB": 1.64, "energy_from_the_same_zero_eV": -0.27}], "structure": {"about": "In Å, from the slab's nearest atom, with z along the outward normal.", "cell_ang": [[11.016, 0.0, 0.0], [0.0, 11.016, 0.0], [0.0, 0.0, 24.0]], "adsorbate": ["O -1.22 -1.83 1.75", "O -0.45 -0.68 1.75"], "nearest_atoms_of_the_slab": ["Ti 0.00 0.00 0.00", "Ti -1.67 -2.51 0.00", "C 0.53 -2.17 -0.21", "C -2.20 -0.34 -0.21", "C -0.41 2.15 -0.11", "C -1.26 -4.66 -0.11", "C 2.14 0.45 -0.11", "C -3.82 -2.96 -0.11", "Ti -4.23 -0.82 -0.23", "Ti 2.56 -1.69 -0.23", "Ti 0.87 -4.22 -0.23", "Ti -2.54 1.71 -0.23"]}}, "as_the_other_functionals_relaxed_it": {"rev-vdW-DF2": {"lattice_longer_by_percent": 0.0, "bond_from_its_O_to_Ti_ang": 1.96}, "vdW-DF2": {"lattice_longer_by_percent": 2.0, "bond_from_its_O_to_Ti_ang": 1.96}, "RPBE": {"lattice_longer_by_percent": 0.9, "bond_from_its_O_to_Ti_ang": 1.98}}, "orbital_levels_from_the_vacuum_eV": {"about": "An empty level within 1.2 eV of the vacuum is left out.", "r²SCAN+rVV10": {"free_adsorbate": {"highest_filled": -7.38, "lowest_empty": -3.94}}}, "runs_below": "They are those on the slab with its adsorbate, and any that ran out of memory. The references' had like inputs, and are left out with their warnings. The first steps were stopped after six on purpose, which the DFT code can call a failure.", "run_times": ["relaxations with a learned potential, and not DFT (106 atoms): 17 s on one shared H100.", "search for poses with the learned potential PET-MAD-S 1.6.0 and D3 (106 atoms): 414 s on 16 vCPUs (AMD EPYC).", "r²SCAN+rVV10 first steps from several poses in the DFT code, 4 runs (106 atoms): 505 to 1,486 s each on 8 vCPUs (AMD EPYC).", "r²SCAN+rVV10 relaxation, 2 runs (106 atoms): 382 to 444 s each on 8 vCPUs (AMD EPYC).", "r²SCAN+rVV10 forces at displaced structures, for vibrations, in the DFT code (106 atoms): 2,022 s on 8 vCPUs (Intel Xeon).", "r²SCAN+rVV10 single point, 2 runs (106 atoms): 1,696 to 1,998 s each on 16 vCPUs (Intel Xeon).", "r²SCAN+rVV10 single point (106 atoms): 595 s on 8 vCPUs (Intel Xeon).", "rev-vdW-DF2 relaxation, 2 runs (106 atoms): 166 to 293 s each on 8 vCPUs (AMD EPYC, Intel Xeon).", "rev-vdW-DF2 single point, 2 runs (106 atoms): 85 to 138 s each on 8 vCPUs (AMD EPYC).", "vdW-DF2 relaxation, 2 runs (106 atoms): 189 to 602 s each on 8 vCPUs (Intel Xeon).", "vdW-DF2 single point, 2 runs (106 atoms): 110 to 552 s each on 8 vCPUs (AMD EPYC, Intel Xeon).", "RPBE relaxation, 2 runs (106 atoms): 86 to 101 s each on 8 vCPUs (AMD EPYC, Intel Xeon).", "RPBE single point, 2 runs (106 atoms): 207 to 221 s each on 8 vCPUs (Intel Xeon).", "run in the DFT code that needed more memory: 390 s on 8 vCPUs (AMD EPYC)."]}